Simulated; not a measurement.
{"film": "amorphous In–Sn–Zn oxide (In:Sn:Zn = 4:1:1)", "atoms_in_a_cell": {"In": 40, "Sn": 10, "Zn": 10, "O": 90}, "method": "Plane-wave PAW calculations in our DFT code, on periodic amorphous cells of 52 to 72 metal atoms, which a learned potential quenched and r²SCAN relaxed. The other methods are single points there, and the nuclei are at rest. DD-PBE0 has 1/ε∞ of exact exchange, and HISS is a double range-separated hybrid. DD-RSH-CAM has Thomas and Fermi's range here, counting any filled outer d shells, which isn't fitted to ε(q) as the published method's is. In the gaps that share is 0.248 and that range 1.28 Å⁻¹, while for ε∞ DD-PBE0's share is 1.11 over r²SCAN's ε∞ of the cell. The structures are from the one k-point (¼, ¼, ¼), and the levels and masses from a 2×2×2 mesh that includes Γ. Permittivities are by perturbation theory, with the field on a shifted 2×2×2 mesh in r²SCAN, and at that one k-point in DD-PBE0, which lowered a hybrid's ε∞ by 1% in a cell of InGaZnO₄. The middle of the smooth cutoff is at 540 eV, or 510 in the hybrids and 570 in TASK, and the ageing's trials were at 330.", "film's_making": "The film is modelled by 6 cubic and periodic cells of 150 atoms, with no surface and no hydrogen of their own. They're fully oxidised (In at +3, Sn at +4, Zn at +2), so no cation dopes them, and they have no carriers. A learned potential cooled each from a melt, at 30 K/ps from 1,900 to 700 K, at no pressure. Its cations began mixed at random, and cells so small can't show whether they would separate. r²SCAN relaxed the cells to zero pressure, though a cube keeps a shear stress, mostly of 1 to 2 GPa, and aged them: it put a vacancy (neutral, and +2) or a proton at each O, or a hydride beside each metal atom, relaxed, undid that and relaxed again, and kept forms that were over 0.04 eV lower with no O–O or metal–metal bond. A wider search can still find lower ones. A sputtered or ALD film isn't made so, and its structure may differ.", "definitions": "The gap is from the highest filled level to the lowest empty one. The former is a localised tail state, so it isn't a Tauc gap. An edge's zero is the electrostatic potential within 0.5 Å of the O nuclei, less the free atom's, as a mean. It depends on the PAW datasets, so only changes between films in one method mean anything. Those aren't band offsets, since the zero moves with O's neighbours, as a core level does. The mass is the mean of three at the conduction band's minimum, with no carriers. The ions' part is harmonic and at fixed strain, and one soft mode can raise it greatly, so a film's is its cells' median. A metal atom is bonded to each O within 2.65 Å for In, 2.6 Å for Sn and 2.5 Å for Zn. The number of atoms that a state is spread over is the inverse of the sum of their shares' squares. Bragg strength is the mean of the three largest |⟨exp(ik·r)⟩|², and crystal-like atoms are counted by Steinhardt's q₆, each for the more ordered of the cations and the anions. A cell that passed 0.35 or 25% was dropped.", "known_errors": "The following tests are of the same methods in amorphous In–Ga–Zn oxides, and not in this film. In one cell of InGaZnO₄, Γ alone gave gaps within 0.05 eV (1.1%) of this mesh's in r²SCAN, TASK, HSE06, PBE0, DD-RSH-CAM and G₀W₀, and finer meshes raised r²SCAN's ε∞ by 0.4%. G₀W₀'s gap there, at Γ, was 21% wider from HSE06 than from r²SCAN. Before any ageing, eight cells of InGaZnO₄ that were three times as large had mean gaps at Γ 11 ± 4% narrower in r²SCAN and 7 ± 2% in HSE06 than eight of 168 atoms (with standard errors). So the gap isn't converged in size, probably since a larger cell holds a deeper tail state. In r²SCAN those cells were 1.3 ± 0.8% denser, and their mean bonds 0.1 to 0.2% longer. For ten cells drawn at random across the films, r²SCAN in VASP (at 600 eV, with its own PAW datasets) gave gaps at Γ 1.2 to 2.7% narrower than our DFT code's, and pressures of 0.8 to 1.1 GPa, which our DFT code's stiffnesses turn into 0.8 to 1.2% more volume. With harder datasets, at 750 eV and Γ alone, one of them had −0.6 GPa.", "lab_check": "Measured amorphous oxides with Sn, Si or Mg were compared with the nearest of our films, or with a mean of two. Films with W, Al, Hf or any other added cation weren't checked, nor were any masses, edges or permittivities. Four densities, of In–Si and In–Sn oxides, were 7.2% off in r²SCAN (root mean square), and their changes by 60% of the measured ones, which misses our bars of 5 and 50%. In–Si's three were 5 to 9% too high and In–Sn's 4% too low, but they were measured in different ways. With no bar set, ours were 16 and 21% denser than an ALD Sn–Zn oxide and SnO₂ from solution. The peaks of nine In–O, Sn–O and Zn–O bond lengths were 0.8% off (root mean square), within our bar of 2%. Against six measured gaps of oxides with Sn or Mg, HSE06's were 17 to 45% too narrow (31% on average), which misses our bar of 15%, r²SCAN's 63% and TASK's 36%, while DD-RSH-CAM's were on average 18% too wide. HISS's and DD-PBE0's were 12 and 15% off, either way (root mean squares). No method gave the changes from film to film better than guessing none, though the papers' ways of reading a gap differ by about as much as their films do. A measured gap is an extrapolated onset, which leaves out the tail states that set these.", "cell": 6, "structure_in_r²SCAN": {"cube's_side_Å": 12.4676, "positions_Å": ["In 9.308 11.175 10.215", "In 1.375 6.459 8.804", "In 11.690 4.705 6.877", "In 1.854 11.734 5.450", "In 10.951 0.866 7.596", "In 8.965 10.010 6.533", "In 3.327 11.425 11.765", "In 10.538 3.509 1.004", "In 4.715 6.919 7.083", "In 9.957 7.172 6.201", "In 11.176 11.255 4.493", "In 4.920 5.249 2.405", "In 8.203 0.461 5.987", "In 0.689 0.890 2.472", "In 6.567 1.771 3.462", "In 6.253 11.074 9.214", "In 5.788 4.096 5.741", "In 9.304 3.487 5.041", "In 3.690 8.419 4.128", "In 7.022 7.635 4.822", "In 3.515 4.811 11.409", "In 12.426 8.442 4.500", "In 2.730 3.534 7.981", "In 5.417 10.679 5.458", "In 4.032 11.409 2.640", "In 6.734 0.000 0.170", "In 1.515 2.207 11.330", "In 12.374 10.093 7.802", "In 1.953 0.230 8.635", "In 5.699 7.121 10.616", "In 11.753 8.677 10.576", "In 11.643 5.389 3.601", "In 3.366 2.147 4.292", "In 7.569 11.131 2.996", "In 1.060 9.489 1.508", "In 4.951 0.971 7.209", "In 12.224 11.992 11.330", "In 6.240 8.585 1.603", "In 8.912 7.618 12.160", "In 1.660 3.899 1.811", "Sn 4.162 2.091 0.754", "Sn 7.224 3.768 11.890", "Sn 8.026 5.351 2.713", "Sn 0.038 5.835 12.225", "Sn 10.809 10.838 1.200", "Sn 8.199 2.374 8.504", "Sn 2.570 5.125 5.361", "Sn 9.628 8.155 2.913", "Sn 3.362 9.410 9.085", "Sn 10.053 5.272 10.137", "Zn 2.407 7.856 11.791", "Zn 1.971 6.797 2.463", "Zn 0.380 2.368 5.261", "Zn 9.498 1.095 2.467", "Zn 9.966 1.883 10.924", "Zn 12.118 3.056 9.270", "Zn 9.028 8.443 8.857", "Zn 5.149 1.670 10.308", "Zn 7.722 5.791 7.621", "Zn 5.724 4.238 9.045", "O 5.015 9.540 2.944", "O 1.391 2.644 3.414", "O 3.705 4.158 1.109", "O 1.563 2.265 9.180", "O 6.817 7.861 12.214", "O 7.057 0.848 7.700", "O 6.037 2.073 12.382", "O 9.509 9.019 10.661", "O 5.346 8.585 5.673", "O 1.692 8.556 3.359", "O 4.720 2.160 2.653", "O 7.285 3.928 4.147", "O 11.171 1.845 2.035", "O 9.747 11.609 2.863", "O 0.083 0.424 4.584", "O 10.520 8.945 7.485", "O 2.220 3.105 5.838", "O 9.668 9.198 1.177", "O 11.468 3.757 4.915", "O 4.090 4.809 6.869", "O 4.571 2.536 8.549", "O 12.052 2.618 7.301", "O 1.478 4.338 12.117", "O 2.777 10.537 1.149", "O 4.569 12.216 10.137", "O 0.389 8.361 8.808", "O 10.240 9.175 4.682", "O 0.042 12.048 1.014", "O 3.128 7.012 5.549", "O 6.424 6.047 6.048", "O 3.186 7.610 8.368", "O 4.527 0.045 0.712", "O 12.187 4.837 1.582", "O 7.749 8.986 3.239", "O 5.201 11.350 7.399", "O 10.061 11.869 6.238", "O 10.148 11.921 12.063", "O 6.442 6.632 2.954", "O 1.145 7.335 0.827", "O 3.409 10.479 4.834", "O 6.796 4.439 1.358", "O 5.758 12.115 3.790", "O 4.139 4.365 4.187", "O 7.646 0.698 1.956", "O 1.411 5.362 3.646", "O 2.047 1.847 0.924", "O 11.480 7.350 2.911", "O 0.308 10.192 5.652", "O 5.340 2.020 5.380", "O 9.573 0.752 9.252", "O 9.589 5.065 6.488", "O 11.852 6.636 5.542", "O 3.629 2.552 11.306", "O 8.125 8.081 6.596", "O 12.198 9.804 12.317", "O 11.468 10.773 9.738", "O 8.989 6.699 1.560", "O 9.171 6.515 8.776", "O 2.682 9.587 10.940", "O 0.193 12.206 7.583", "O 2.611 0.244 3.563", "O 2.895 0.610 6.751", "O 5.282 9.197 9.582", "O 1.305 5.218 7.041", "O 11.983 10.146 2.795", "O 2.188 10.633 8.135", "O 5.992 6.303 8.734", "O 9.317 2.117 6.785", "O 8.929 2.680 12.366", "O 11.843 5.066 9.016", "O 6.988 2.660 10.078", "O 11.202 4.348 11.624", "O 8.405 5.414 11.337", "O 8.925 6.650 4.212", "O 7.582 11.031 5.296", "O 10.846 6.883 11.428", "O 8.570 1.566 4.261", "O 3.975 6.838 11.710", "O 11.932 1.685 10.840", "O 6.798 10.609 1.124", "O 2.725 4.959 9.496", "O 8.182 10.321 8.535", "O 1.747 0.016 10.819", "O 9.721 3.380 9.440", "O 7.389 11.867 10.784", "O 5.640 4.776 11.003", "O 7.083 3.849 7.568", "O 0.949 6.935 10.819", "O 3.850 7.002 2.458", "O 9.721 4.265 2.873"], "greatest_shear_stress_from_being_held_cubic_GPa": 1.1}, "network_in_r²SCAN": {"percent_of_atoms_by_their_number_of_bonds": {"In": {"5": 35, "6": 65}, "Sn": {"4": 10, "6": 90}, "Zn": {"4": 40, "5": 60}, "O": {"3": 34, "4": 64, "5": 1}}, "bonds'_quartiles_Å": {"In–O": [2.119, 2.167, 2.243], "Sn–O": [2.043, 2.08, 2.116], "Zn–O": [1.982, 2.044, 2.099]}, "percent_of_linked_polyhedra_that_share": {"a corner": 70, "an edge": 29, "a face": 1}, "radius_of_a_cell's_widest_void_to_the_nuclei_Å": 2.5, "Bragg_strength": 0.21, "percent_of_crystal-like_atoms": 1, "mean_Bader_charges_e": {"In": 1.94, "Sn": 2.53, "Zn": 1.31, "O": -1.29}}, "edge_states_in_HSE06": {"highest_filled": {"atoms_that_it_is_spread_over": 15, "percent_on": {"In": 5, "Sn": 0, "Zn": 3, "O": 91}}, "lowest_empty": {"atoms_that_it_is_spread_over": 139, "percent_on": {"In": 35, "Sn": 7, "Zn": 6, "O": 52}}}, "warnings_on_these_values": ["DD-PBE0's ε∞: coarse_field_mesh"], "values": {"gap, in eV": {"r²SCAN": 1.08, "TASK": 1.96, "HSE06": 2.05, "HISS": 2.98, "DD-PBE0": 2.72, "DD-RSH-CAM": 3.43}, "valence edge against a reference at the O atoms, in eV": {"r²SCAN": -10.36, "TASK": -10.9, "HSE06": -11.09, "HISS": -12.12, "DD-PBE0": -11.49, "DD-RSH-CAM": -12.21}, "conduction edge against a reference at the O atoms, in eV": {"r²SCAN": -9.28, "TASK": -8.93, "HSE06": -9.04, "HISS": -9.13, "DD-PBE0": -8.77, "DD-RSH-CAM": -8.79}, "electron's effective mass, in m₀": {"r²SCAN": 0.193, "TASK": 0.24, "HSE06": 0.215}, "optical permittivity ε∞": {"r²SCAN": 4.51, "DD-PBE0": 4.05}, "ions' part of the static permittivity": {"r²SCAN": 10.0}, "density, in g/cm³": {"r²SCAN": 6.75}, "mean In–O bond, in Å": {"r²SCAN": 2.187}, "mean Sn–O bond, in Å": {"r²SCAN": 2.078}, "mean Zn–O bond, in Å": {"r²SCAN": 2.061}, "mean number of bonds of In": {"r²SCAN": 5.65}, "mean number of bonds of Sn": {"r²SCAN": 5.8}, "mean number of bonds of Zn": {"r²SCAN": 4.6}, "mean number of bonds of O": {"r²SCAN": 3.67}}, "ageing_in_r²SCAN": {"trials": 330, "distinct_lower_forms_found,_summed_over_their_rounds": 0, "lower_forms_taken": 0, "each_cell's_fall_in_energy_eV": [0.0], "like_trials_afterwards_at_random_sites": 24, "falls_of_over_0.04_eV_in_those": []}, "note_on_the_runs": "A run of the ageing, or of its test, holds up to about 50 relaxations, of which only the longest gives the steps and atoms below. A figure in a warning there is one run's.", "run_times": ["anneals by molecular dynamics, and relaxations with a learned potential, and not DFT, 3 runs (150 atoms): 93 to 814 s each on one shared H100.", "r²SCAN relaxation of the atoms and the volume, in our DFT code (150 atoms): 53 s on 16 vCPUs (Intel Xeon).", "rough r²SCAN relaxations that age the cell, in our DFT code, 110 runs (149 to 151 atoms): 202 to 1,456 s each on 8 vCPUs (AMD EPYC, Intel Xeon).", "permittivities by perturbation theory, in r²SCAN and then DD-PBE0, in our DFT code (150 atoms): 72 s on one H100.", "single points in r²SCAN, TASK, HSE06, HISS, DD-PBE0, DD-RSH-CAM, with the search for lower states, in our DFT code (150 atoms): 155 s on one H100.", "effective masses by perturbation theory, in r²SCAN, TASK and HSE06, in our DFT code (150 atoms): 20 s on one H100.", "r²SCAN relaxations that test the cell's ageing, in our DFT code (151 atoms): 3,332 s on 16 vCPUs (Intel Xeon)."]}